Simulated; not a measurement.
{"formula": "Ti4Cr2Zn3C3", "space_group": "C2/c", "property": "electric field gradients and quadrupole couplings", "method": {"name": "r²SCAN", "program": "dft", "known_error": "In our tests on 74 crystals, none a known magnet or with a U, 83 quadrupole couplings lay typically 10% from the measured ones, but small ones can be far off, and in four salts with nearly degenerate d orbitals Fe's Mössbauer splittings were mostly 1.6 to 3 times too large."}, "notes": ["The gradients are for atoms at rest. Vzz is the tensor's principal value of largest size. A coupling is the size of eQVzz/h, for the isotope's tabulated quadrupole moment Q (Stone, IAEA, INDC(NDS)-0833, 2021). A site's number counts its element's sites in the structure's order.", "The gradients are those of the magnetic state, whose order, uneven filling of the orbitals or slight distortion can give a site a gradient or an asymmetry that the structure's symmetry forbids. Where it makes a site's atoms differ, the largest is given. An NQR line leaves out the hyperfine field of that order, which would split it.", "The remaining notes are on the crystal's structure and ground state.", "r²SCAN puts the magnetic metals Cr, Fe and Co too low in energy beside many of their compounds, so one that has been made can seem unstable, most of all where that element is among its competing phases.", "r²SCAN can give a metal moments that are too large, or that the real one lacks, and can choose the wrong order."], "caution": "Some of these results are doubtful; see the notes after them.", "values": {"sites": {"Ti1": {"Vzz_1e21_V_per_m2": 1.96, "asymmetry": 0.17, "isotope": "49Ti", "quadrupole_coupling_size_MHz": 11.7, "highest_NQR_line_MHz": 2.5}, "Ti2": {"Vzz_1e21_V_per_m2": 1.96, "asymmetry": 0.21, "isotope": "49Ti", "quadrupole_coupling_size_MHz": 11.7, "highest_NQR_line_MHz": 2.5}, "Cr": {"Vzz_1e21_V_per_m2": 0.86, "asymmetry": 0.69, "isotope": "53Cr", "quadrupole_coupling_size_MHz": 3.1, "highest_NQR_line_MHz": 1.67}, "Zn1": {"Vzz_1e21_V_per_m2": -7.76, "asymmetry": 0.69, "Vzz_axis": "at 89° to its shortest bond (to Zn)", "isotope": "67Zn", "quadrupole_coupling_size_MHz": 22.9, "highest_NQR_line_MHz": 6.37}, "Zn2": {"Vzz_1e21_V_per_m2": -7.53, "asymmetry": 0.68, "Vzz_axis": "at 89° to its shortest bond (to Zn)", "isotope": "67Zn", "quadrupole_coupling_size_MHz": 22.2, "highest_NQR_line_MHz": 6.19}, "C1": {"Vzz_1e21_V_per_m2": 0.29, "asymmetry": 0.2}, "C2": {"Vzz_1e21_V_per_m2": 0.27, "asymmetry": 0.37}}}, "structure": {"cell": {"a": 8.967, "b": 5.179, "c": 13.448, "beta": 102.95}, "sites": [["Ti", "8f", 0.1142, 0.0794, 0.0913], ["Ti", "8f", 0.2171, 0.085, 0.4087], ["Cr", "8f", 0.06, 0.4148, 0.9251], ["Zn", "4e", 0, 0.8706, 0.25], ["Zn", "8f", 0.1437, 0.4392, 0.2485], ["C", "4c", 0.25, 0.25, 0], ["C", "8f", 0.0831, 0.2505, 0.5]], "relaxed_in": "r²SCAN", "starting_structure": "a calculated one from the Open Quantum Materials Database"}, "ground_state": {"method": "r²SCAN", "program": "dft", "energy_above_hull_meV_per_atom": 156, "magnetic_order": "antiferromagnetic"}, "notes_on_the_results": {"notes": ["At Ti1, Ti2, Cr, C1 and C2, a coarser mesh of k-points may change the gradient by up to a quarter, or by 0.04 × 10²¹ V/m² where it is small."]}, "run_times": {"this_property": ["r²SCAN single point with electric field gradients, 2 runs (24 atoms, spin-polarised): 4.7 min (297 k-points) and 7.5 min (576 k-points) on 16 vCPUs (Intel Xeon)."]}}